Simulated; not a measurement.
{"formula": "BaIn3Ge2", "space_group": "C2/m", "property": "relaxed structure and formation energy", "method": {"name": "r²SCAN", "program": "dft", "known_error": "On alloys and other crystals with few anions or none in our tests, it missed measured formation enthalpies by 0.05 eV per atom and volumes by 1.5% on average. Its competing phases and elements may have used any of our builds. Put on one zero, their energies agreed within 0.13 meV per atom in nine of ten, but about one magnetic run in fifty ended in another state."}, "notes": ["The hull is built from a list of measured and predicted phases of these elements, in the same method. Most of those were relaxed by a learned potential and then loosely by DFT, which in a few left the potential's cell as it was.", "The states at the Fermi level are averaged over about 0.1 eV.", "A label such as In1 counts that element's sites, in the structure's order.", "The formation energy is relative to bcc Ba, tetragonal In and diamond Ge.", "Our list of phases has no other structure of this formula, so none was compared."], "structure": {"cell": {"a": 17.766, "b": 4.361, "c": 9.579, "beta": 117.08}, "sites": [["Ba", "4i", 0.1177, 0, 0.1355], ["In", "4i", 0.0454, 0, 0.6639], ["In", "4i", 0.3109, 0, 0.1244], ["In", "4i", 0.3438, 0, 0.5347], ["Ge", "4i", 0.2119, 0, 0.6669], ["Ge", "4i", 0.4844, 0, 0.1933]], "relaxed_in": "r²SCAN", "before_relaxation": {"source": "a calculated one from the Alexandria database", "space_group": "C2/m", "cell": {"a": 17.977, "b": 4.459, "c": 9.451, "beta": 116.51}, "sites": [["Ba", "4i", 0.1203, 0, 0.1397], ["In", "4i", 0.0455, 0, 0.6679], ["In", "4i", 0.3129, 0, 0.1152], ["In", "4i", 0.3413, 0, 0.5284], ["Ge", "4i", 0.2135, 0, 0.6816], ["Ge", "4i", 0.4875, 0, 0.1901]]}}, "values": {"formation_energy_eV_per_atom": -0.281, "energy_above_hull_meV_per_atom": 118, "cohesive_energy_eV_per_atom": 3.11, "band_gap_eV": 0.0, "states_at_fermi_level_per_eV_per_atom": 0.28, "unenhanced_sommerfeld_coefficient_mJ_per_K2_per_mol_of_atoms": 0.66, "density_g_per_cm3": 6.3, "volume_Å3_per_atom": 27.53, "magnetic_order": "none", "dimensions_of_bonding": 3, "is_polar": false, "nearest_neighbours_Å": {"In–Ge": 2.75, "Ba–Ge": 3.44}, "neighbours": {"Ba": "6 Ge (2 at 3.44, 2 at 3.50 and 2 at 3.57 Å), 5 In (1 at 3.48, 2 at 3.64 and 2 at 3.93 Å) and 1 Ba at 3.79 Å", "In1": "3 Ge (2 at 2.75 and 1 at 2.95 Å) and 3 In (1 at 2.80 and 2 at 3.27 Å)", "In2": "3 Ge (1 at 2.84 and 2 at 3.11 Å), 4 In (2 at 3.23 and 2 at 3.27 Å) and 3 Ba (1 at 3.48 and 2 at 3.93 Å) [1 more In at 3.70 Å]", "In3": "4 Ge (2 at 2.78, 1 at 2.98 and 1 at 3.13 Å) and 2 Ba at 3.64 Å", "Ge1": "6 In at 2.78 to 3.13 Å and 2 Ba at 3.50 Å", "Ge2": "4 In (2 at 2.75, 1 at 2.84 and 1 at 2.98 Å) and 4 Ba (2 at 3.44 and 2 at 3.57 Å)"}, "shortest_distances_of_other_pairs_Å": {"Ge–Ge": 3.99}, "lowest_mixture_of_other_formulas": [{"formula": "BaIn4", "space_group": "I4/mmm", "share_of_atoms": 0.625, "formation_energy_eV_per_atom": -0.513, "structure_is_from": "the Materials Project"}, {"formula": "Ge", "share_of_atoms": 0.25}, {"formula": "BaGe2", "space_group": "Pnma", "share_of_atoms": 0.125, "formation_energy_eV_per_atom": -0.631, "structure_is_from": "the Materials Project"}], "energy_above_that_mixture_meV_per_atom": 118}, "notes_on_the_results": {"notes": ["DFT reaches this structure both by itself and after a learned potential has taken the relaxation's first steps. No distortion of lower symmetry was looked for, except any that an order of spins or orbitals brings, so the crystal may be unstable against one.", "No moments survive from a start with parallel spins.", "Its electrons could fill whole bands, but these overlap the next by at least 0.98 eV."]}, "run_times": {"relaxation_and_ground_state": ["The learned potential PET-MAD, first guess at the structure, which DFT may not use (12 atoms): 14 s on 4 vCPUs (AMD EPYC).", "r²SCAN single point, 3 runs (12 atoms): from 22 s (36 k-points, spin-polarised) to 23 s (108 k-points, light settings) on 4 vCPUs (Intel Xeon), summing to 68 s.", "r²SCAN single point, 2 runs (12 atoms): 7 s (108 k-points, spin-polarised, light settings) and 9 s (288 k-points) on 16 vCPUs (AMD EPYC).", "r²SCAN relaxation, 3 runs (12 atoms): from 12 s (48 k-points, 6 steps) to 44 s (288 k-points, 5 steps) on 16 vCPUs (Intel Xeon), summing to 75 s.", "r²SCAN single point with band energies (12 atoms, 144 k-points, bands at 225 k-points): 69 s on 16 vCPUs (Intel Xeon).", "Together these used 48 vCPU-minutes."]}}